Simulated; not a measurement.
{"series": "On fluorides and fluorinated surfaces, a metal atom takes 2 HCOO in exchange for the surface's halide", "what_changes": "the surface", "about": "These values are gathered from the members' own records, and the series may have further members that aren't given here. A pair of members is compared in the methods that have both. The methods disagree on it if two put it in opposite orders, each by more than any stated margin, and it's otherwise too close to tell if one is within that margin. Signs are counted likewise. A percentage is null where the mean size is within the margin. Agreement between methods doesn't show that they're right.", "quantities": [{"quantity": "the energy to take up the last ligand from its acid, in eV", "methods_and_checks": ["A model of a step in thermal atomic layer etching. Materials and reagents are varied systematically, so this pair needn't be a known or workable etch. Each value is the energy of its equation's right side less the left, so a large positive one is a very unfavourable step. What isn't in square brackets is a gas. Each gas is the one written molecule, though some would condense or form dimers, as those of Al and Ga do strongly. Plane-wave PAW DFT, with no zero-point terms. Learned potentials proposed the structures, r²SCAN+rVV10 converged them, and any other method is a single point on those. RPBE has no dispersion term, so can put a state that dispersion binds, as it does a large adsorbed molecule, far too high. This sort missed our check against the temperatures at which chlorosilanes and TiCl₄ begin to etch fluoride powders, which tests only an order. Over 17 cases, the energy of an atom's whole removal from one flat face in r²SCAN+rVV10 put 28 of 38 like pairs (74%) in the measured order, where the mark was 75% and chance gives 50%. Those cases rest on seven slabs, and no other ligand or sort of surface was tested. With two or more ligands on the atom, one search alone can miss a far lower form. "], "members": [{"member": "BaF₂(111)", "note": "[Ba with 1 HCOO] + HCOOH → [Ba with 2 HCOO] + HF.", "r²SCAN+rVV10": 0.15, "HSE06-D3(BJ)": 0.09, "rev-vdW-DF2": 0.19, "RPBE": 0.45}, {"member": "CaF₂(111)", "note": "[Ca with 1 HCOO] + HCOOH → [Ca with 2 HCOO] + HF.", "r²SCAN+rVV10": 0.1, "HSE06-D3(BJ)": 0.06, "rev-vdW-DF2": 0.16, "RPBE": 0.48, "ωB97M-V": 0.09}, {"member": "CdF₂(111)", "note": "[Cd with 1 HCOO] + HCOOH → [Cd with 2 HCOO] + HF. By a learned potential, the surface with 2 HCOO on its Cd atom and 2 F fewer is metastable by about 1.3 eV.", "r²SCAN+rVV10": -0.28, "HSE06-D3(BJ)": -0.31, "rev-vdW-DF2": -0.2, "RPBE": 0.22}, {"member": "GaF₃(01-12) at its fivefold site", "note": "[Ga with 1 HCOO] + HCOOH → [Ga with 2 HCOO] + HF. By a learned potential, the surface with 2 HCOO on its Ga atom and 2 F fewer is metastable by about 1.1 eV.", "r²SCAN+rVV10": -0.38, "HSE06-D3(BJ)": -0.2, "rev-vdW-DF2": -0.22, "RPBE": 0.48, "ωB97M-V": -0.38}, {"member": "GaF₃(01-12) at its sixfold site", "note": "[Ga with 1 HCOO] + HCOOH → [Ga with 2 HCOO] + HF. By a learned potential, the surface with 2 HCOO on its Ga atom and 2 F fewer is metastable by about 0.7 eV.", "r²SCAN+rVV10": -0.45, "HSE06-D3(BJ)": -0.33, "rev-vdW-DF2": -0.32, "RPBE": 0.26, "ωB97M-V": -0.45}, {"member": "GaF₃(01-12) with one added GaF₃ unit", "note": "[Ga with 1 HCOO] + HCOOH → [Ga with 2 HCOO] + HF. By a learned potential, the surface with 1 HCOO on its Ga atom and 1 F fewer is metastable by about 1.0 eV.", "r²SCAN+rVV10": -0.64, "HSE06-D3(BJ)": -0.6, "rev-vdW-DF2": -0.55, "RPBE": -0.12, "ωB97M-V": -0.65}, {"member": "HfF₄(100)", "note": "[Hf with 1 HCOO] + HCOOH → [Hf with 2 HCOO] + HF.", "r²SCAN+rVV10": -0.31, "rev-vdW-DF2": -0.1, "RPBE": 0.5, "ωB97M-V": -0.38}, {"member": "HfF₄(100) with one added HfF₄ unit", "note": "[Hf with 1 HCOO] + HCOOH → [Hf with 2 HCOO] + HF. It starts from a rebuilt surface, 0.09 eV below the prepared one in r²SCAN+rVV10, in which the Hf atom has 6 F as neighbours. HSE06-D3(BJ), rev-vdW-DF2 and above all RPBE put the prepared surface below the rebuilt one, which shifts their values wherever only one side is rebuilt. With 1 HCOO, 1 of the surface's own F has gone to a new site, and that state's energy includes this, on which the methods can differ much.", "r²SCAN+rVV10": -0.4, "HSE06-D3(BJ)": -0.34, "rev-vdW-DF2": -0.3, "RPBE": 0.23, "ωB97M-V": -0.52}, {"member": "InF₃(01-12)", "note": "[In with 1 HCOO] + HCOOH → [In with 2 HCOO] + HF. By a learned potential, the surface with 2 HCOO on its In atom and 2 F fewer is metastable by about 0.6 eV.", "r²SCAN+rVV10": -0.17, "HSE06-D3(BJ)": -0.08, "rev-vdW-DF2": -0.1, "RPBE": 0.41, "ωB97M-V": -0.16}, {"member": "LaF₃(0001)", "note": "[La with 1 HCOO] + HCOOH → [La with 2 HCOO] + HF.", "r²SCAN+rVV10": -0.15, "rev-vdW-DF2": -0.14, "RPBE": 0.16, "ωB97M-V": -0.24}, {"member": "MgF₂(110)", "note": "[Mg with 1 HCOO] + HCOOH → [Mg with 2 HCOO] + HF. By a learned potential, the surface with 2 HCOO on its Mg atom and 2 F fewer is metastable by about 0.5 eV.", "r²SCAN+rVV10": 0.2, "HSE06-D3(BJ)": 0.22, "rev-vdW-DF2": 0.33, "RPBE": 0.84, "ωB97M-V": 0.15}, {"member": "NiF₂(110)", "note": "[Ni with 1 HCOO] + HCOOH → [Ni with 2 HCOO] + HF. With 2 HCOO, a form with a ligand on a neighbouring atom may lie lower.", "r²SCAN+rVV10": -0.39, "rev-vdW-DF2": -0.36, "ωB97M-V": -0.35}, {"member": "ScF₃(100) at its fivefold site", "note": "[Sc with 1 HCOO] + HCOOH → [Sc with 2 HCOO] + HF. By a learned potential, the surface with 2 HCOO on its Sc atom and 2 F fewer is metastable by about 0.5 eV. Its own record lists a doubt.", "r²SCAN+rVV10": -0.26, "HSE06-D3(BJ)": -0.16, "rev-vdW-DF2": -0.09, "RPBE": 0.47, "ωB97M-V": -0.3}, {"member": "ScF₃(100) at its sixfold site", "note": "[Sc with 1 HCOO] + HCOOH → [Sc with 2 HCOO] + HF. Its own record lists a doubt.", "r²SCAN+rVV10": -0.17, "HSE06-D3(BJ)": -0.07, "rev-vdW-DF2": 0.03, "RPBE": 0.64, "ωB97M-V": -0.19}, {"member": "SnF₄(001)", "note": "[Sn with 1 HCOO] + HCOOH → [Sn with 2 HCOO] + HF.", "r²SCAN+rVV10": 0.07, "HSE06-D3(BJ)": 0.14, "rev-vdW-DF2": 0.04, "RPBE": 0.41, "ωB97M-V": 0.04}, {"member": "SrF₂(111)", "note": "[Sr with 1 HCOO] + HCOOH → [Sr with 2 HCOO] + HF.", "r²SCAN+rVV10": 0.14, "HSE06-D3(BJ)": 0.08, "rev-vdW-DF2": 0.19, "RPBE": 0.47}, {"member": "YF₃(010)", "note": "[Y with 1 HCOO] + HCOOH → [Y with 2 HCOO] + HF.", "r²SCAN+rVV10": -0.23, "HSE06-D3(BJ)": -0.2, "rev-vdW-DF2": -0.13, "RPBE": 0.37, "ωB97M-V": -0.29}, {"member": "ZnF₂(110)", "note": "[Zn with 1 HCOO] + HCOOH → [Zn with 2 HCOO] + HF. By a learned potential, the surface with 2 HCOO on its Zn atom and 2 F fewer is metastable by about 0.2 eV.", "r²SCAN+rVV10": -0.17, "HSE06-D3(BJ)": -0.06, "rev-vdW-DF2": -0.04, "RPBE": 0.55, "ωB97M-V": -0.16}, {"member": "ZnF₂(110) with one added ZnF₂ unit", "note": "[Zn with 1 HCOO] + HCOOH → [Zn with 2 HCOO] + HF. With 2 HCOO, the Zn atom has moved 2.8 Å from its site.", "r²SCAN+rVV10": -0.54, "HSE06-D3(BJ)": -0.48, "rev-vdW-DF2": -0.42, "RPBE": 0.06, "ωB97M-V": -0.53}, {"member": "amorphous AlF₃", "note": "[Al with 1 HCOO] + HCOOH → [Al with 2 HCOO] + HF. With 2 HCOO, 1 of the surface's own F has gone to a new site, and that state's energy includes this, on which the methods can differ much. Its own record lists a doubt.", "r²SCAN+rVV10": -0.62, "HSE06-D3(BJ)": -0.53, "rev-vdW-DF2": -0.45, "RPBE": 0.1, "ωB97M-V": -0.63}, {"member": "amorphous AlOF", "note": "[Al with 1 HCOO] + HCOOH → [Al with 2 HCOO] + HF. It starts from a rebuilt surface, 0.21 eV below the prepared one in r²SCAN+rVV10, in which the Al atom has 4 F and 2 O as neighbours. An O and an F have also traded sites about 5 Å from that atom, which gives 0.05 eV of that gain. With 1 HCOO, 1 of the surface's own O has changed site. That state's energy includes this, on which the methods can differ much. With 2 HCOO, 1 of the surface's own O has changed site. That state's energy includes this, on which the methods can differ much. By a learned potential, the surface with 2 HCOO on its Al atom and 2 F fewer is metastable by about 0.2 eV. Its own record lists a doubt.", "r²SCAN+rVV10": 0.02, "HSE06-D3(BJ)": 0.0, "rev-vdW-DF2": 0.14, "RPBE": 0.69, "ωB97M-V": -0.04}, {"member": "amorphous Al₂O₃ with 7.2 F per nm²", "note": "[Al with 1 HCOO] + HCOOH → [Al with 2 HCOO] + HF. With 1 HCOO, the Al atom has moved 2.7 Å from its site. With 2 HCOO, the Al atom has moved 2.9 Å from its site. The whole face can rebuild to a lower form. Its own record lists a doubt.", "r²SCAN+rVV10": -0.17, "HSE06-D3(BJ)": -0.12, "rev-vdW-DF2": -0.08, "RPBE": 0.34, "ωB97M-V": -0.2}, {"member": "amorphous GaF₃", "note": "[Ga with 1 HCOO] + HCOOH → [Ga with 2 HCOO] + HF. Its own record lists a doubt.", "r²SCAN+rVV10": -0.28, "rev-vdW-DF2": -0.21, "RPBE": 0.0, "ωB97M-V": -0.28}, {"member": "amorphous HfF₄", "note": "[Hf with 1 HCOO] + HCOOH → [Hf with 2 HCOO] + HF. Its own record lists a doubt.", "r²SCAN+rVV10": -0.33, "HSE06-D3(BJ)": -0.33, "RPBE": 0.24, "ωB97M-V": -0.43}, {"member": "amorphous HfOF₂", "note": "[Hf with 1 HCOO] + HCOOH → [Hf with 2 HCOO] + HF. It starts from a rebuilt surface, 0.24 eV below the prepared one in r²SCAN+rVV10, in which the Hf atom has moved 2.1 Å and has 6 F and 1 O as neighbours. With 1 HCOO, a ligand is mainly bonded to a neighbouring Hf atom. Its own record lists a doubt.", "r²SCAN+rVV10": -0.23, "HSE06-D3(BJ)": -0.28, "rev-vdW-DF2": -0.18}, {"member": "amorphous HfO₂ with 6.7 F per nm²", "note": "[Hf with 1 HCOO] + HCOOH → [Hf with 2 HCOO] + HF. It starts from a rebuilt surface, 0.21 eV below the prepared one in r²SCAN+rVV10, in which the Hf atom has 5 F and 1 O as neighbours. An O and an F beside that atom have traded sites. With 1 HCOO, 1 of the surface's own O has changed site. That state's energy includes this, on which the methods can differ much. With 2 HCOO, 1 of the surface's own O has changed site. That state's energy includes this, on which the methods can differ much. The whole face can rebuild to a lower form. Its own record lists a doubt.", "r²SCAN+rVV10": -0.39, "HSE06-D3(BJ)": -0.47, "rev-vdW-DF2": -0.39, "ωB97M-V": -0.41}, {"member": "fluorinated anatase TiO₂(101), with 10.3 F per nm²", "note": "[Ti with 1 HCOO] + HCOOH → [Ti with 2 HCOO] + HF.", "HSE06-D3(BJ)": 0.46, "rev-vdW-DF2": 0.31, "ωB97M-V": 0.35}, {"member": "fluorinated bixbyite In₂O₃(111), with 3.4 F per nm²", "note": "[In with 1 HCOO] + HCOOH → [In with 2 HCOO] + HF. By a learned potential, the surface with 2 HCOO on its In atom and 2 F fewer is metastable by about 1.1 eV.", "r²SCAN+rVV10": 0.0, "HSE06-D3(BJ)": -0.05, "RPBE": 0.56, "ωB97M-V": -0.06}, {"member": "fluorinated bixbyite Y₂O₃(111), with 3.1 F per nm²", "note": "[Y with 1 HCOO] + HCOOH → [Y with 2 HCOO] + HF. By a learned potential, the surface with 2 HCOO on its Y atom and 2 F fewer is metastable by about 0.6 eV.", "r²SCAN+rVV10": 0.16, "HSE06-D3(BJ)": 0.1, "rev-vdW-DF2": 0.21, "RPBE": 0.56, "ωB97M-V": 0.13}, {"member": "fluorinated monoclinic HfO₂(-111), with 18.3 F per nm²", "note": "[Hf with 1 HCOO] + HCOOH → [Hf with 2 HCOO] + HF. It starts from a rebuilt surface, 1.19 eV below the prepared one in r²SCAN+rVV10, in which the Hf atom has already come out onto the surface, 6.3 Å from its site, and has 6 F as neighbours. An O and an F have also traded sites 8 Å from that atom, which gives 0.2 eV of that gain. With 1 HCOO, 1 of the surface's own O has changed site. That state's energy includes this, on which the methods can differ much. With 1 HCOO, the Hf atom has moved 6.6 Å from its place in the rebuilt surface. With 2 HCOO, 1 of the surface's own O has changed site. That state's energy includes this, on which the methods can differ much. With 2 HCOO, the Hf atom has moved 5.9 Å from its place in the rebuilt surface. The whole face can rebuild to a lower form. Its own record lists a doubt.", "r²SCAN+rVV10": -0.22, "HSE06-D3(BJ)": -0.31, "rev-vdW-DF2": -0.1, "RPBE": 0.33, "ωB97M-V": -0.21}, {"member": "fluorinated monoclinic ZrO₂(-111), with 18.0 F per nm²", "note": "[Zr with 1 HCOO] + HCOOH → [Zr with 2 HCOO] + HF. It starts from a rebuilt surface, 0.85 eV below the prepared one in r²SCAN+rVV10, in which the Zr atom has already come out onto the surface, 6.4 Å from its site, and has 6 F as neighbours. An O and an F have also traded sites 8 Å from that atom, which gives 0.2 eV of that gain. With 1 HCOO, 1 of the surface's own O has changed site. That state's energy includes this, on which the methods can differ much. With 1 HCOO, the Zr atom has moved 6.7 Å from its place in the rebuilt surface. With 2 HCOO, 2 of the surface's own O have changed site. That state's energy includes this, on which the methods can differ much. With 2 HCOO, the Zr atom has sunk back towards the slab, which undoes part of the rebuilding. The whole face can rebuild to a lower form. Its own record lists a doubt.", "HSE06-D3(BJ)": 0.0, "rev-vdW-DF2": 0.17, "RPBE": 1.06, "ωB97M-V": -0.09}, {"member": "fluorinated rutile SnO₂(110), with 9.3 F per nm²", "note": "[Sn with 1 HCOO] + HCOOH → [Sn with 2 HCOO] + HF. With 2 HCOO, 2 of the surface's own O have changed site. That state's energy includes this, on which the methods can differ much. By a learned potential, the surface with 2 HCOO on its Sn atom and 2 F fewer is metastable by about 3.2 eV. Its own record lists a doubt.", "r²SCAN+rVV10": 0.49, "HSE06-D3(BJ)": 0.41, "rev-vdW-DF2": 0.44, "RPBE": 0.44, "ωB97M-V": 0.5}, {"member": "fluorinated wurtzite ZnO(10-10), with 11.9 F per nm²", "note": "[Zn with 1 HCOO] + HCOOH → [Zn with 2 HCOO] + HF. With 1 HCOO, 1 of the surface's own O has changed site. That state's energy includes this, on which the methods can differ much. With 1 HCOO, the Zn atom has moved 4.7 Å from its site, and is already partly removed. With 2 HCOO, 1 of the surface's own O has changed site. That state's energy includes this, on which the methods can differ much. With 2 HCOO, the Zn atom has moved 4.3 Å from its site, and is already partly removed. The whole face can rebuild to a lower form.", "r²SCAN+rVV10": -0.56, "HSE06-D3(BJ)": -0.45, "rev-vdW-DF2": -0.35, "RPBE": 0.19, "ωB97M-V": -0.55}, {"member": "fluorinated α-Al₂O₃(0001), with 10.2 F per nm²", "note": "[Al with 1 HCOO] + HCOOH → [Al with 2 HCOO] + HF. It starts from a rebuilt surface, 0.97 eV below the prepared one in r²SCAN+rVV10, in which the Al atom has moved 5.5 Å and has 3 F and 3 O as neighbours. Its own record lists a doubt.", "r²SCAN+rVV10": -0.28, "HSE06-D3(BJ)": -0.32, "rev-vdW-DF2": -0.22, "RPBE": 0.18, "ωB97M-V": -0.34}, {"member": "fluorinated α-Al₂O₃(0001), with 15.3 F per nm²", "note": "[Al with 1 HCOO] + HCOOH → [Al with 2 HCOO] + HF. Its own record lists a doubt.", "r²SCAN+rVV10": 0.69, "HSE06-D3(BJ)": 0.63, "rev-vdW-DF2": 0.69, "RPBE": 1.15, "ωB97M-V": 0.6}, {"member": "fluorinated β-Ga₂O₃(010), with 11.6 F per nm²", "note": "[Ga with 1 HCOO] + HCOOH → [Ga with 2 HCOO] + HF. The whole face can rebuild to a lower form.", "r²SCAN+rVV10": -0.5, "HSE06-D3(BJ)": -0.48, "rev-vdW-DF2": -0.37, "RPBE": 0.08, "ωB97M-V": -0.5}, {"member": "α-AlF₃(01-12) at its fivefold site", "note": "[Al with 1 HCOO] + HCOOH → [Al with 2 HCOO] + HF. By a learned potential, the surface with 2 HCOO on its Al atom and 2 F fewer is metastable by about 1.2 eV.", "r²SCAN+rVV10": 0.1, "HSE06-D3(BJ)": 0.26, "rev-vdW-DF2": 0.2, "RPBE": 0.88, "ωB97M-V": 0.04}, {"member": "α-AlF₃(01-12) at its sixfold site", "note": "[Al with 1 HCOO] + HCOOH → [Al with 2 HCOO] + HF. By a learned potential, the surface with 2 HCOO on its Al atom and 2 F fewer is metastable by about 0.8 eV.", "r²SCAN+rVV10": -0.21, "HSE06-D3(BJ)": -0.15, "rev-vdW-DF2": -0.1, "RPBE": 0.45}, {"member": "α-AlF₃(01-12) with one added AlF₃ unit", "note": "[Al with 1 HCOO] + HCOOH → [Al with 2 HCOO] + HF. With 1 HCOO, the Al atom has moved 4.6 Å from its site. With 2 HCOO, the Al atom has moved 3.7 Å from its site. By a learned potential, the surface with 1 HCOO on its Al atom and 1 F fewer is metastable by about 0.5 eV.", "r²SCAN+rVV10": -0.53, "HSE06-D3(BJ)": -0.49, "rev-vdW-DF2": -0.42, "RPBE": -0.01, "ωB97M-V": -0.54}, {"member": "α-AlF₃(11-20)", "note": "[Al with 1 HCOO] + HCOOH → [Al with 2 HCOO] + HF.", "r²SCAN+rVV10": -1.1, "HSE06-D3(BJ)": -1.04, "rev-vdW-DF2": -0.95, "RPBE": -0.39, "ωB97M-V": -1.12}, {"member": "β-PbF₂(111)", "note": "No reliable value was found."}, {"member": "β-ZrF₄(-111)", "note": "[Zr with 1 HCOO] + HCOOH → [Zr with 2 HCOO] + HF.", "r²SCAN+rVV10": -0.01, "HSE06-D3(BJ)": -0.06, "rev-vdW-DF2": 0.09, "RPBE": 0.47, "ωB97M-V": -0.02}, {"member": "β-ZrF₄(100)", "note": "[Zr with 1 HCOO] + HCOOH → [Zr with 2 HCOO] + HF.", "r²SCAN+rVV10": -0.22, "HSE06-D3(BJ)": -0.18, "rev-vdW-DF2": -0.03, "RPBE": 0.58}, {"member": "β-ZrF₄(100) with one added ZrF₄ unit", "note": "[Zr with 1 HCOO] + HCOOH → [Zr with 2 HCOO] + HF. It starts from a rebuilt surface, 0.06 eV below the prepared one in r²SCAN+rVV10, in which the Zr atom has 6 F as neighbours. HSE06-D3(BJ), rev-vdW-DF2 and above all RPBE put the prepared surface below the rebuilt one, which shifts their values wherever only one side is rebuilt.", "r²SCAN+rVV10": -0.36, "HSE06-D3(BJ)": -0.45, "rev-vdW-DF2": -0.39, "ωB97M-V": -0.43}]}, {"quantity": "the energy for the atom to leave with its ligands, in eV", "methods_and_checks": ["A model of a step in thermal atomic layer etching. Materials and reagents are varied systematically, so this pair needn't be a known or workable etch. Each value is the energy of its equation's right side less the left, so a large positive one is a very unfavourable step. What isn't in square brackets is a gas. Each gas is the one written molecule, though some would condense or form dimers, as those of Al and Ga do strongly. Plane-wave PAW DFT, with no zero-point terms. Learned potentials proposed the structures, r²SCAN+rVV10 converged them, and any other method is a single point on those. RPBE has no dispersion term, so can put a state that dispersion binds, as it does a large adsorbed molecule, far too high. This sort missed our check against the temperatures at which chlorosilanes and TiCl₄ begin to etch fluoride powders, which tests only an order. Over 17 cases, the energy of an atom's whole removal from one flat face in r²SCAN+rVV10 put 28 of 38 like pairs (74%) in the measured order, where the mark was 75% and chance gives 50%. Those cases rest on seven slabs, and no other ligand or sort of surface was tested. With two or more ligands on the atom, one search alone can miss a far lower form. "], "members": [{"member": "BaF₂(111)", "note": "[Ba with 2 HCOO] → [vacancy] + Ba(HCOO)₂.", "r²SCAN+rVV10": 5.25, "HSE06-D3(BJ)": 5.17, "rev-vdW-DF2": 4.78, "RPBE": 3.21, "ωB97M-V": 5.38}, {"member": "CaF₂(111)", "note": "[Ca with 2 HCOO] → [vacancy] + Ca(HCOO)₂.", "r²SCAN+rVV10": 5.47, "HSE06-D3(BJ)": 5.44, "rev-vdW-DF2": 4.89, "RPBE": 3.27, "ωB97M-V": 5.54}, {"member": "CdF₂(111)", "note": "[Cd with 2 HCOO] → [vacancy] + Cd(HCOO)₂. By a learned potential, the surface with 2 HCOO on its Cd atom and 2 F fewer is metastable by about 1.3 eV.", "r²SCAN+rVV10": 4.48, "HSE06-D3(BJ)": 4.02, "rev-vdW-DF2": 3.48, "RPBE": 1.51, "ωB97M-V": 4.41}, {"member": "GaF₃(01-12) at its fivefold site", "note": "[Ga with 2 HCOO] → [vacancy] + GaF(HCOO)₂. By a learned potential, the surface with 2 HCOO on its Ga atom and 2 F fewer is metastable by about 1.1 eV. In r²SCAN+rVV10 the vacancy can heal by 1.1 eV.", "r²SCAN+rVV10": 5.67, "HSE06-D3(BJ)": 4.95, "rev-vdW-DF2": 4.45, "RPBE": 2.03, "ωB97M-V": 5.52}, {"member": "GaF₃(01-12) at its sixfold site", "note": "[Ga with 2 HCOO] → [vacancy] + GaF(HCOO)₂. By a learned potential, the surface with 2 HCOO on its Ga atom and 2 F fewer is metastable by about 0.7 eV. In r²SCAN+rVV10 the vacancy can heal by 1.0 eV.", "r²SCAN+rVV10": 5.65, "HSE06-D3(BJ)": 4.96, "rev-vdW-DF2": 4.43, "RPBE": 2.03, "ωB97M-V": 5.43}, {"member": "GaF₃(01-12) with one added GaF₃ unit", "note": "[Ga with 2 HCOO] → [vacancy] + GaF(HCOO)₂. By a learned potential, the surface with 2 HCOO on its Ga atom and 2 F fewer is metastable by about 0.4 eV.", "r²SCAN+rVV10": 3.65, "HSE06-D3(BJ)": 3.21, "rev-vdW-DF2": 2.82, "RPBE": 1.11, "ωB97M-V": 3.58}, {"member": "HfF₄(100)", "note": "[Hf with 2 HCOO] → [vacancy] + HfF₂(HCOO)₂.", "r²SCAN+rVV10": 4.86, "HSE06-D3(BJ)": 4.39, "rev-vdW-DF2": 3.65, "RPBE": 0.87, "ωB97M-V": 4.92}, {"member": "HfF₄(100) with one added HfF₄ unit", "note": "[Hf with 2 HCOO] → [vacancy] + HfF₂(HCOO)₂. It starts from a rebuilt surface, 0.09 eV below the prepared one in r²SCAN+rVV10, in which the Hf atom has 6 F as neighbours. HSE06-D3(BJ), rev-vdW-DF2 and above all RPBE put the prepared surface below the rebuilt one, which shifts their values wherever only one side is rebuilt.", "r²SCAN+rVV10": 3.55, "HSE06-D3(BJ)": 3.04, "rev-vdW-DF2": 2.64, "RPBE": 0.23, "ωB97M-V": 3.68}, {"member": "InF₃(01-12)", "note": "[In with 2 HCOO] → [vacancy] + InF(HCOO)₂. By a learned potential, the surface with 2 HCOO on its In atom and 2 F fewer is metastable by about 0.6 eV.", "r²SCAN+rVV10": 4.55, "HSE06-D3(BJ)": 4.12, "rev-vdW-DF2": 3.58, "RPBE": 1.69, "ωB97M-V": 4.42}, {"member": "LaF₃(0001)", "note": "[La with 2 HCOO] → [vacancy] + LaF(HCOO)₂.", "r²SCAN+rVV10": 6.19, "HSE06-D3(BJ)": 5.87, "rev-vdW-DF2": 5.26, "RPBE": 2.55, "ωB97M-V": 6.46}, {"member": "MgF₂(110)", "note": "[Mg with 2 HCOO] → [vacancy] + Mg(HCOO)₂. By a learned potential, the surface with 2 HCOO on its Mg atom and 2 F fewer is metastable by about 0.5 eV. In r²SCAN+rVV10 the vacancy can heal by 1.0 eV.", "r²SCAN+rVV10": 5.5, "HSE06-D3(BJ)": 5.21, "rev-vdW-DF2": 4.66, "RPBE": 2.81, "ωB97M-V": 5.37}, {"member": "NiF₂(110)", "note": "[Ni with 2 HCOO] → [vacancy] + Ni(HCOO)₂. With 2 HCOO, a form with a ligand on a neighbouring atom may lie lower. In r²SCAN+rVV10 another spin of Ni(HCOO)₂ lies within 0.3 eV, which the other methods didn't calculate and may prefer. In r²SCAN+rVV10 the vacancy can heal by 0.9 eV. HSE06-D3(BJ) is less sure here.", "r²SCAN+rVV10": 5.87, "HSE06-D3(BJ)": 5.22, "rev-vdW-DF2": 4.58, "RPBE": 2.31, "ωB97M-V": 5.86}, {"member": "ScF₃(100) at its fivefold site", "note": "[Sc with 2 HCOO] → [vacancy] + ScF(HCOO)₂. By a learned potential, the surface with 2 HCOO on its Sc atom and 2 F fewer is metastable by about 0.5 eV. In r²SCAN+rVV10 the vacancy can heal by 0.5 eV. Its own record lists a doubt.", "r²SCAN+rVV10": 5.57, "HSE06-D3(BJ)": 5.96, "rev-vdW-DF2": 5.15, "RPBE": 4.24, "ωB97M-V": 5.73}, {"member": "ScF₃(100) at its sixfold site", "note": "[Sc with 2 HCOO] → [vacancy] + ScF(HCOO)₂. Its own record lists a doubt.", "r²SCAN+rVV10": 5.02, "HSE06-D3(BJ)": 5.41, "rev-vdW-DF2": 4.61, "RPBE": 3.71, "ωB97M-V": 5.12}, {"member": "SnF₄(001)", "note": "[Sn with 2 HCOO] → [vacancy] + SnF₂(HCOO)₂.", "r²SCAN+rVV10": 3.91, "HSE06-D3(BJ)": 3.34, "rev-vdW-DF2": 2.83, "RPBE": 0.65, "ωB97M-V": 3.77}, {"member": "SrF₂(111)", "note": "[Sr with 2 HCOO] → [vacancy] + Sr(HCOO)₂.", "r²SCAN+rVV10": 5.66, "HSE06-D3(BJ)": 5.63, "rev-vdW-DF2": 5.16, "RPBE": 3.63, "ωB97M-V": 5.73}, {"member": "YF₃(010)", "note": "[Y with 2 HCOO] → [vacancy] + YF(HCOO)₂.", "r²SCAN+rVV10": 6.31, "HSE06-D3(BJ)": 5.67, "rev-vdW-DF2": 5.28, "RPBE": 2.49, "ωB97M-V": 6.48}, {"member": "ZnF₂(110)", "note": "[Zn with 2 HCOO] → [vacancy] + Zn(HCOO)₂. By a learned potential, the surface with 2 HCOO on its Zn atom and 2 F fewer is metastable by about 0.2 eV. In r²SCAN+rVV10 the vacancy can heal by 0.7 eV.", "r²SCAN+rVV10": 4.29, "HSE06-D3(BJ)": 3.68, "rev-vdW-DF2": 3.28, "RPBE": 1.12, "ωB97M-V": 4.12}, {"member": "ZnF₂(110) with one added ZnF₂ unit", "note": "[Zn with 2 HCOO] → [vacancy] + Zn(HCOO)₂. With 2 HCOO, the Zn atom has moved 2.8 Å from its site.", "r²SCAN+rVV10": 3.18, "HSE06-D3(BJ)": 2.75, "rev-vdW-DF2": 2.44, "RPBE": 0.76, "ωB97M-V": 3.03}, {"member": "amorphous AlF₃", "note": "[Al with 2 HCOO] → [vacancy] + AlF(HCOO)₂. With 2 HCOO, 1 of the surface's own F has gone to a new site, and that state's energy includes this, on which the methods can differ much. Its own record lists a doubt.", "r²SCAN+rVV10": 5.17, "HSE06-D3(BJ)": 4.71, "rev-vdW-DF2": 4.43, "RPBE": 2.57, "ωB97M-V": 5.04}, {"member": "amorphous AlOF", "note": "[Al with 2 HCOO] → [vacancy] + AlF(HCOO)₂. It starts from a rebuilt surface, 0.21 eV below the prepared one in r²SCAN+rVV10, in which the Al atom has 4 F and 2 O as neighbours. An O and an F have also traded sites about 5 Å from that atom, which gives 0.05 eV of that gain. With 2 HCOO, 1 of the surface's own O has changed site. That state's energy includes this, on which the methods can differ much. Around the vacancy, 1 of the surface's own O has changed site. That state's energy includes this, on which the methods can differ much. By a learned potential, the surface with 2 HCOO on its Al atom and 2 F fewer is metastable by about 0.2 eV. In r²SCAN+rVV10 the vacancy can heal by 0.8 eV. Its own record lists a doubt.", "r²SCAN+rVV10": 6.04, "HSE06-D3(BJ)": 5.72, "rev-vdW-DF2": 5.03, "RPBE": 2.62, "ωB97M-V": 5.98}, {"member": "amorphous Al₂O₃ with 7.2 F per nm²", "note": "[Al with 2 HCOO] → [vacancy] + AlF(HCOO)₂. With 2 HCOO, the Al atom has moved 2.9 Å from its site. The whole face can rebuild to a lower form. Its own record lists a doubt.", "r²SCAN+rVV10": 3.85, "HSE06-D3(BJ)": 3.67, "rev-vdW-DF2": 3.36, "RPBE": 1.93, "ωB97M-V": 3.85}, {"member": "amorphous GaF₃", "note": "[Ga with 2 HCOO] → [vacancy] + GaF(HCOO)₂. In r²SCAN+rVV10 the vacancy can heal by 0.1 eV. Its own record lists a doubt.", "r²SCAN+rVV10": 3.21, "HSE06-D3(BJ)": 2.9, "rev-vdW-DF2": 2.51, "RPBE": 1.28, "ωB97M-V": 3.14}, {"member": "amorphous HfF₄", "note": "[Hf with 2 HCOO] → [vacancy] + HfF₂(HCOO)₂. Its own record lists a doubt.", "r²SCAN+rVV10": 3.99, "HSE06-D3(BJ)": 3.72, "rev-vdW-DF2": 3.15, "RPBE": 1.03, "ωB97M-V": 4.11}, {"member": "amorphous HfOF₂", "note": "[Hf with 2 HCOO] → [vacancy] + HfF₂(HCOO)₂. It starts from a rebuilt surface, 0.24 eV below the prepared one in r²SCAN+rVV10, in which the Hf atom has moved 2.1 Å and has 6 F and 1 O as neighbours. Its own record lists a doubt.", "r²SCAN+rVV10": 4.14, "HSE06-D3(BJ)": 3.7, "rev-vdW-DF2": 3.23, "ωB97M-V": 4.25}, {"member": "amorphous HfO₂ with 6.7 F per nm²", "note": "[Hf with 2 HCOO] → [vacancy] + HfF₂(HCOO)₂. It starts from a rebuilt surface, 0.21 eV below the prepared one in r²SCAN+rVV10, in which the Hf atom has 5 F and 1 O as neighbours. An O and an F beside that atom have traded sites. With 2 HCOO, 1 of the surface's own O has changed site. That state's energy includes this, on which the methods can differ much. Around the vacancy, 1 of the surface's own O has changed site. That state's energy includes this, on which the methods can differ much. The whole face can rebuild to a lower form. Its own record lists a doubt.", "r²SCAN+rVV10": 5.42, "HSE06-D3(BJ)": 5.15, "rev-vdW-DF2": 4.44, "RPBE": 2.07, "ωB97M-V": 5.64}, {"member": "fluorinated anatase TiO₂(101), with 10.3 F per nm²", "note": "[Ti with 2 HCOO] → [vacancy] + TiF₂(HCOO)₂. Around the vacancy, 1 of the surface's own O has changed site. That state's energy includes this, on which the methods can differ much.", "r²SCAN+rVV10": 3.46, "HSE06-D3(BJ)": 3.45, "rev-vdW-DF2": 2.82, "ωB97M-V": 3.43}, {"member": "fluorinated bixbyite In₂O₃(111), with 3.4 F per nm²", "note": "[In with 2 HCOO] → [vacancy] + InF(HCOO)₂. By a learned potential, the surface with 2 HCOO on its In atom and 2 F fewer is metastable by about 1.1 eV.", "r²SCAN+rVV10": 5.57, "HSE06-D3(BJ)": 5.29, "rev-vdW-DF2": 4.4, "RPBE": 2.14, "ωB97M-V": 5.78}, {"member": "fluorinated bixbyite Y₂O₃(111), with 3.1 F per nm²", "note": "[Y with 2 HCOO] → [vacancy] + YF(HCOO)₂. By a learned potential, the surface with 2 HCOO on its Y atom and 2 F fewer is metastable by about 0.6 eV.", "r²SCAN+rVV10": 7.62, "HSE06-D3(BJ)": 7.47, "rev-vdW-DF2": 6.75, "RPBE": 4.47, "ωB97M-V": 7.94}, {"member": "fluorinated monoclinic HfO₂(-111), with 18.3 F per nm²", "note": "[Hf with 2 HCOO] → [vacancy] + HfF₂(HCOO)₂. It starts from a rebuilt surface, 1.19 eV below the prepared one in r²SCAN+rVV10, in which the Hf atom has already come out onto the surface, 6.3 Å from its site, and has 6 F as neighbours. An O and an F have also traded sites 8 Å from that atom, which gives 0.2 eV of that gain. With 2 HCOO, 1 of the surface's own O has changed site. That state's energy includes this, on which the methods can differ much. With 2 HCOO, the Hf atom has moved 5.9 Å from its place in the rebuilt surface. The whole face can rebuild to a lower form. Its own record lists a doubt.", "r²SCAN+rVV10": 3.85, "HSE06-D3(BJ)": 3.72, "rev-vdW-DF2": 2.99, "RPBE": 0.6, "ωB97M-V": 3.92}, {"member": "fluorinated monoclinic ZrO₂(-111), with 18.0 F per nm²", "note": "[Zr with 2 HCOO] → [vacancy] + ZrF₂(HCOO)₂. It starts from a rebuilt surface, 0.85 eV below the prepared one in r²SCAN+rVV10, in which the Zr atom has already come out onto the surface, 6.4 Å from its site, and has 6 F as neighbours. An O and an F have also traded sites 8 Å from that atom, which gives 0.2 eV of that gain. With 2 HCOO, 2 of the surface's own O have changed site. That state's energy includes this, on which the methods can differ much. With 2 HCOO, the Zr atom has sunk back towards the slab, which undoes part of the rebuilding. The whole face can rebuild to a lower form. Its own record lists a doubt.", "r²SCAN+rVV10": 3.66, "HSE06-D3(BJ)": 3.44, "rev-vdW-DF2": 2.75, "ωB97M-V": 3.79}, {"member": "fluorinated rutile SnO₂(110), with 9.3 F per nm²", "note": "[Sn with 2 HCOO] → [vacancy] + SnF₂(HCOO)₂. With 2 HCOO, 2 of the surface's own O have changed site. That state's energy includes this, on which the methods can differ much. By a learned potential, the surface with 2 HCOO on its Sn atom and 2 F fewer is metastable by about 3.2 eV. Its own record lists a doubt.", "r²SCAN+rVV10": 4.79, "HSE06-D3(BJ)": 4.72, "rev-vdW-DF2": 3.69, "RPBE": 1.55, "ωB97M-V": 4.92}, {"member": "fluorinated wurtzite ZnO(10-10), with 11.9 F per nm²", "note": "[Zn with 2 HCOO] → [vacancy] + Zn(HCOO)₂. With 2 HCOO, 1 of the surface's own O has changed site. That state's energy includes this, on which the methods can differ much. With 2 HCOO, the Zn atom has moved 4.3 Å from its site, and is already partly removed. Around the vacancy, 1 of the surface's own O has changed site. That state's energy includes this, on which the methods can differ much. The whole face can rebuild to a lower form.", "r²SCAN+rVV10": 3.49, "HSE06-D3(BJ)": 3.14, "rev-vdW-DF2": 2.71, "RPBE": 1.04, "ωB97M-V": 3.41}, {"member": "fluorinated α-Al₂O₃(0001), with 10.2 F per nm²", "note": "[Al with 2 HCOO] → [vacancy] + AlF(HCOO)₂. It starts from a rebuilt surface, 0.97 eV below the prepared one in r²SCAN+rVV10, in which the Al atom has moved 5.5 Å and has 3 F and 3 O as neighbours. Its own record lists a doubt.", "r²SCAN+rVV10": 5.44, "HSE06-D3(BJ)": 5.4, "rev-vdW-DF2": 4.88, "RPBE": 3.43, "ωB97M-V": 5.38}, {"member": "fluorinated α-Al₂O₃(0001), with 15.3 F per nm²", "note": "[Al with 2 HCOO] → [vacancy] + AlF(HCOO)₂. Its own record lists a doubt.", "r²SCAN+rVV10": 3.31, "HSE06-D3(BJ)": 3.22, "rev-vdW-DF2": 2.62, "RPBE": 0.46, "ωB97M-V": 3.32}, {"member": "fluorinated β-Ga₂O₃(010), with 11.6 F per nm²", "note": "[Ga with 2 HCOO] → [vacancy] + GaF(HCOO)₂. In r²SCAN+rVV10 the vacancy can heal by 1.2 eV. The whole face can rebuild to a lower form.", "r²SCAN+rVV10": 5.92, "HSE06-D3(BJ)": 5.33, "rev-vdW-DF2": 4.78, "RPBE": 2.39, "ωB97M-V": 5.91}, {"member": "α-AlF₃(01-12) at its fivefold site", "note": "[Al with 2 HCOO] → [vacancy] + AlF(HCOO)₂. By a learned potential, the surface with 2 HCOO on its Al atom and 2 F fewer is metastable by about 1.2 eV. In r²SCAN+rVV10 the vacancy can heal by 0.7 eV.", "r²SCAN+rVV10": 6.48, "HSE06-D3(BJ)": 5.81, "rev-vdW-DF2": 5.45, "RPBE": 2.94, "ωB97M-V": 6.34}, {"member": "α-AlF₃(01-12) at its sixfold site", "note": "[Al with 2 HCOO] → [vacancy] + AlF(HCOO)₂. By a learned potential, the surface with 2 HCOO on its Al atom and 2 F fewer is metastable by about 0.8 eV. In r²SCAN+rVV10 the vacancy can heal by 0.8 eV.", "r²SCAN+rVV10": 6.86, "HSE06-D3(BJ)": 6.29, "rev-vdW-DF2": 5.8, "RPBE": 3.47, "ωB97M-V": 6.69}, {"member": "α-AlF₃(01-12) with one added AlF₃ unit", "note": "[Al with 2 HCOO] → [vacancy] + AlF(HCOO)₂. With 2 HCOO, the Al atom has moved 3.7 Å from its site.", "r²SCAN+rVV10": 4.37, "HSE06-D3(BJ)": 4.05, "rev-vdW-DF2": 3.76, "RPBE": 2.21, "ωB97M-V": 4.27}, {"member": "α-AlF₃(11-20)", "note": "[Al with 2 HCOO] → [vacancy] + AlF(HCOO)₂. In r²SCAN+rVV10 the vacancy can heal by 0.9 eV.", "r²SCAN+rVV10": 6.05, "HSE06-D3(BJ)": 5.58, "rev-vdW-DF2": 5.16, "RPBE": 3.08, "ωB97M-V": 5.89}, {"member": "β-PbF₂(111)", "note": "[Pb with 2 HCOO] → [vacancy] + Pb(HCOO)₂. With 2 HCOO, 4 of the surface's own F have gone to new sites, and that state's energy includes this, on which the methods can differ much. With a first anionic ligand this site rebuilds locally, which in three cases gained only 0.1 to 0.2 eV in r²SCAN+rVV10. The other methods probably differ mostly over that, and not over the exchange. The vacancy rebuilds likewise. The whole face can rebuild to a lower form. Its own record lists a doubt.", "r²SCAN+rVV10": 2.62, "HSE06-D3(BJ)": 2.53, "rev-vdW-DF2": 2.22, "RPBE": 0.49, "ωB97M-V": 2.7}, {"member": "β-ZrF₄(-111)", "note": "[Zr with 2 HCOO] → [vacancy] + ZrF₂(HCOO)₂.", "r²SCAN+rVV10": 3.14, "HSE06-D3(BJ)": 2.86, "rev-vdW-DF2": 2.34, "RPBE": 0.26, "ωB97M-V": 3.13}, {"member": "β-ZrF₄(100)", "note": "[Zr with 2 HCOO] → [vacancy] + ZrF₂(HCOO)₂.", "r²SCAN+rVV10": 4.56, "HSE06-D3(BJ)": 4.18, "rev-vdW-DF2": 3.45, "RPBE": 0.65, "ωB97M-V": 4.64}, {"member": "β-ZrF₄(100) with one added ZrF₄ unit", "note": "[Zr with 2 HCOO] → [vacancy] + ZrF₂(HCOO)₂. It starts from a rebuilt surface, 0.06 eV below the prepared one in r²SCAN+rVV10, in which the Zr atom has 6 F as neighbours. HSE06-D3(BJ), rev-vdW-DF2 and above all RPBE put the prepared surface below the rebuilt one, which shifts their values wherever only one side is rebuilt.", "r²SCAN+rVV10": 3.36, "HSE06-D3(BJ)": 2.87, "rev-vdW-DF2": 2.49, "RPBE": 0.05, "ωB97M-V": 3.44}]}, {"quantity": "the energy of the whole removal from this site, in eV", "methods_and_checks": ["A model of a step in thermal atomic layer etching. Materials and reagents are varied systematically, so this pair needn't be a known or workable etch. Each value is the energy of its equation's right side less the left, so a large positive one is a very unfavourable step. What isn't in square brackets is a gas. Each gas is the one written molecule, though some would condense or form dimers, as those of Al and Ga do strongly. Plane-wave PAW DFT, with no zero-point terms. Learned potentials proposed the structures, r²SCAN+rVV10 converged them, and any other method is a single point on those. RPBE has no dispersion term, so can put a state that dispersion binds, as it does a large adsorbed molecule, far too high. This sort missed our check against the temperatures at which chlorosilanes and TiCl₄ begin to etch fluoride powders, which tests only an order. Over 17 cases, the energy of an atom's whole removal from one flat face in r²SCAN+rVV10 put 28 of 38 like pairs (74%) in the measured order, where the mark was 75% and chance gives 50%. Those cases rest on seven slabs, and no other ligand or sort of surface was tested. With two or more ligands on the atom, one search alone can miss a far lower form. "], "members": [{"member": "BaF₂(111)", "note": "[surface] + 2 HCOOH → [vacancy] + Ba(HCOO)₂ + 2 HF.", "r²SCAN+rVV10": 5.59, "HSE06-D3(BJ)": 5.43, "rev-vdW-DF2": 5.23, "RPBE": 4.17, "ωB97M-V": 5.67}, {"member": "CaF₂(111)", "note": "[surface] + 2 HCOOH → [vacancy] + Ca(HCOO)₂ + 2 HF.", "r²SCAN+rVV10": 5.71, "HSE06-D3(BJ)": 5.56, "rev-vdW-DF2": 5.22, "RPBE": 4.19, "ωB97M-V": 5.76}, {"member": "CdF₂(111)", "note": "[surface] + 2 HCOOH → [vacancy] + Cd(HCOO)₂ + 2 HF.", "r²SCAN+rVV10": 3.92, "HSE06-D3(BJ)": 3.41, "rev-vdW-DF2": 3.1, "RPBE": 1.92, "ωB97M-V": 3.88}, {"member": "GaF₃(01-12) at its fivefold site", "note": "[surface] + 2 HCOOH → [vacancy] + GaF(HCOO)₂ + 2 HF. In r²SCAN+rVV10 the vacancy can heal by 1.1 eV.", "r²SCAN+rVV10": 4.14, "HSE06-D3(BJ)": 3.7, "rev-vdW-DF2": 3.26, "RPBE": 2.06, "ωB97M-V": 3.99}, {"member": "GaF₃(01-12) at its sixfold site", "note": "[surface] + 2 HCOOH → [vacancy] + GaF(HCOO)₂ + 2 HF. In r²SCAN+rVV10 the vacancy can heal by 1.0 eV.", "r²SCAN+rVV10": 4.05, "HSE06-D3(BJ)": 3.57, "rev-vdW-DF2": 3.16, "RPBE": 1.84, "ωB97M-V": 3.83}, {"member": "GaF₃(01-12) with one added GaF₃ unit", "note": "[surface] + 2 HCOOH → [vacancy] + GaF(HCOO)₂ + 2 HF.", "r²SCAN+rVV10": 2.39, "HSE06-D3(BJ)": 1.95, "rev-vdW-DF2": 1.69, "RPBE": 0.73, "ωB97M-V": 2.24}, {"member": "HfF₄(100)", "note": "[surface] + 2 HCOOH → [vacancy] + HfF₂(HCOO)₂ + 2 HF.", "r²SCAN+rVV10": 3.94, "HSE06-D3(BJ)": 3.57, "rev-vdW-DF2": 3.14, "RPBE": 1.59, "ωB97M-V": 3.9}, {"member": "HfF₄(100) with one added HfF₄ unit", "note": "[surface] + 2 HCOOH → [vacancy] + HfF₂(HCOO)₂ + 2 HF. It starts from a rebuilt surface, 0.09 eV below the prepared one in r²SCAN+rVV10, in which the Hf atom has 6 F as neighbours. HSE06-D3(BJ), rev-vdW-DF2 and above all RPBE put the prepared surface below the rebuilt one, which shifts their values wherever only one side is rebuilt.", "r²SCAN+rVV10": 2.5, "HSE06-D3(BJ)": 1.94, "rev-vdW-DF2": 1.71, "RPBE": 0.0, "ωB97M-V": 2.49}, {"member": "InF₃(01-12)", "note": "[surface] + 2 HCOOH → [vacancy] + InF(HCOO)₂ + 2 HF.", "r²SCAN+rVV10": 3.73, "HSE06-D3(BJ)": 3.37, "rev-vdW-DF2": 2.88, "RPBE": 1.8, "ωB97M-V": 3.61}, {"member": "LaF₃(0001)", "note": "[surface] + 2 HCOOH → [vacancy] + LaF(HCOO)₂ + 2 HF.", "r²SCAN+rVV10": 6.05, "HSE06-D3(BJ)": 5.56, "rev-vdW-DF2": 5.18, "RPBE": 3.11, "ωB97M-V": 6.16}, {"member": "MgF₂(110)", "note": "[surface] + 2 HCOOH → [vacancy] + Mg(HCOO)₂ + 2 HF. In r²SCAN+rVV10 the vacancy can heal by 1.0 eV.", "r²SCAN+rVV10": 5.31, "HSE06-D3(BJ)": 5.05, "rev-vdW-DF2": 4.7, "RPBE": 3.76, "ωB97M-V": 5.11}, {"member": "NiF₂(110)", "note": "[surface] + 2 HCOOH → [vacancy] + Ni(HCOO)₂ + 2 HF. In r²SCAN+rVV10 another spin of Ni(HCOO)₂ lies within 0.3 eV, which the other methods didn't calculate and may prefer. In r²SCAN+rVV10 the vacancy can heal by 0.9 eV. HSE06-D3(BJ) is less sure here.", "r²SCAN+rVV10": 4.7, "HSE06-D3(BJ)": 4.3, "rev-vdW-DF2": 3.52, "RPBE": 2.34, "ωB97M-V": 4.71}, {"member": "ScF₃(100) at its fivefold site", "note": "[surface] + 2 HCOOH → [vacancy] + ScF(HCOO)₂ + 2 HF. In r²SCAN+rVV10 the vacancy can heal by 0.5 eV. Its own record lists a doubt.", "r²SCAN+rVV10": 4.56, "HSE06-D3(BJ)": 5.06, "rev-vdW-DF2": 4.45, "RPBE": 4.48, "ωB97M-V": 4.61}, {"member": "ScF₃(100) at its sixfold site", "note": "[surface] + 2 HCOOH → [vacancy] + ScF(HCOO)₂ + 2 HF. Its own record lists a doubt.", "r²SCAN+rVV10": 4.1, "HSE06-D3(BJ)": 4.61, "rev-vdW-DF2": 4.01, "RPBE": 4.11, "ωB97M-V": 4.12}, {"member": "SnF₄(001)", "note": "[surface] + 2 HCOOH → [vacancy] + SnF₂(HCOO)₂ + 2 HF.", "r²SCAN+rVV10": 3.98, "HSE06-D3(BJ)": 3.6, "rev-vdW-DF2": 2.82, "RPBE": 1.36, "ωB97M-V": 3.81}, {"member": "SrF₂(111)", "note": "[surface] + 2 HCOOH → [vacancy] + Sr(HCOO)₂ + 2 HF.", "r²SCAN+rVV10": 5.98, "HSE06-D3(BJ)": 5.81, "rev-vdW-DF2": 5.56, "RPBE": 4.53, "ωB97M-V": 6.0}, {"member": "YF₃(010)", "note": "[surface] + 2 HCOOH → [vacancy] + YF(HCOO)₂ + 2 HF.", "r²SCAN+rVV10": 5.96, "HSE06-D3(BJ)": 5.36, "rev-vdW-DF2": 5.12, "RPBE": 3.26, "ωB97M-V": 6.03}, {"member": "ZnF₂(110)", "note": "[surface] + 2 HCOOH → [vacancy] + Zn(HCOO)₂ + 2 HF. In r²SCAN+rVV10 the vacancy can heal by 0.7 eV.", "r²SCAN+rVV10": 3.51, "HSE06-D3(BJ)": 3.08, "rev-vdW-DF2": 2.75, "RPBE": 1.66, "ωB97M-V": 3.34}, {"member": "ZnF₂(110) with one added ZnF₂ unit", "note": "[surface] + 2 HCOOH → [vacancy] + Zn(HCOO)₂ + 2 HF.", "r²SCAN+rVV10": 2.04, "HSE06-D3(BJ)": 1.65, "rev-vdW-DF2": 1.44, "RPBE": 0.55, "ωB97M-V": 1.89}, {"member": "amorphous AlF₃", "note": "[surface] + 2 HCOOH → [vacancy] + AlF(HCOO)₂ + 2 HF. Its own record lists a doubt.", "r²SCAN+rVV10": 4.15, "HSE06-D3(BJ)": 3.71, "rev-vdW-DF2": 3.61, "RPBE": 2.54, "ωB97M-V": 3.98}, {"member": "amorphous AlOF", "note": "[surface] + 2 HCOOH → [vacancy] + AlF(HCOO)₂ + 2 HF. It starts from a rebuilt surface, 0.21 eV below the prepared one in r²SCAN+rVV10, in which the Al atom has 4 F and 2 O as neighbours. An O and an F have also traded sites about 5 Å from that atom, which gives 0.05 eV of that gain. Around the vacancy, 1 of the surface's own O has changed site. That state's energy includes this, on which the methods can differ much. In r²SCAN+rVV10 the vacancy can heal by 0.8 eV. Its own record lists a doubt.", "r²SCAN+rVV10": 5.33, "HSE06-D3(BJ)": 5.02, "rev-vdW-DF2": 4.51, "RPBE": 2.9, "ωB97M-V": 5.19}, {"member": "amorphous Al₂O₃ with 7.2 F per nm²", "note": "[surface] + 2 HCOOH → [vacancy] + AlF(HCOO)₂ + 2 HF. The whole face can rebuild to a lower form. Its own record lists a doubt.", "r²SCAN+rVV10": 3.09, "HSE06-D3(BJ)": 3.0, "rev-vdW-DF2": 2.68, "RPBE": 1.86, "ωB97M-V": 2.94}, {"member": "amorphous GaF₃", "note": "[surface] + 2 HCOOH → [vacancy] + GaF(HCOO)₂ + 2 HF. In r²SCAN+rVV10 the vacancy can heal by 0.1 eV. Its own record lists a doubt.", "r²SCAN+rVV10": 2.49, "HSE06-D3(BJ)": 2.25, "rev-vdW-DF2": 1.99, "RPBE": 1.47, "ωB97M-V": 2.42}, {"member": "amorphous HfF₄", "note": "[surface] + 2 HCOOH → [vacancy] + HfF₂(HCOO)₂ + 2 HF. Its own record lists a doubt.", "r²SCAN+rVV10": 3.28, "HSE06-D3(BJ)": 3.06, "rev-vdW-DF2": 2.67, "RPBE": 1.5, "ωB97M-V": 3.27}, {"member": "amorphous HfOF₂", "note": "[surface] + 2 HCOOH → [vacancy] + HfF₂(HCOO)₂ + 2 HF. It starts from a rebuilt surface, 0.24 eV below the prepared one in r²SCAN+rVV10, in which the Hf atom has moved 2.1 Å and has 6 F and 1 O as neighbours. Its own record lists a doubt.", "r²SCAN+rVV10": 3.48, "HSE06-D3(BJ)": 2.98, "rev-vdW-DF2": 2.7, "RPBE": 1.0, "ωB97M-V": 3.51}, {"member": "amorphous HfO₂ with 6.7 F per nm²", "note": "[surface] + 2 HCOOH → [vacancy] + HfF₂(HCOO)₂ + 2 HF. It starts from a rebuilt surface, 0.21 eV below the prepared one in r²SCAN+rVV10, in which the Hf atom has 5 F and 1 O as neighbours. An O and an F beside that atom have traded sites. Around the vacancy, 1 of the surface's own O has changed site. That state's energy includes this, on which the methods can differ much. The whole face can rebuild to a lower form. Its own record lists a doubt.", "r²SCAN+rVV10": 4.82, "HSE06-D3(BJ)": 4.61, "rev-vdW-DF2": 4.08, "RPBE": 2.76, "ωB97M-V": 4.88}, {"member": "fluorinated anatase TiO₂(101), with 10.3 F per nm²", "note": "[surface] + 2 HCOOH → [vacancy] + TiF₂(HCOO)₂ + 2 HF. Around the vacancy, 1 of the surface's own O has changed site. That state's energy includes this, on which the methods can differ much.", "r²SCAN+rVV10": 4.18, "HSE06-D3(BJ)": 4.31, "rev-vdW-DF2": 3.6, "RPBE": 2.3, "ωB97M-V": 4.19}, {"member": "fluorinated bixbyite In₂O₃(111), with 3.4 F per nm²", "note": "[surface] + 2 HCOOH → [vacancy] + InF(HCOO)₂ + 2 HF.", "r²SCAN+rVV10": 5.52, "HSE06-D3(BJ)": 5.13, "rev-vdW-DF2": 4.58, "RPBE": 3.18, "ωB97M-V": 5.61}, {"member": "fluorinated bixbyite Y₂O₃(111), with 3.1 F per nm²", "note": "[surface] + 2 HCOOH → [vacancy] + YF(HCOO)₂ + 2 HF.", "r²SCAN+rVV10": 7.96, "HSE06-D3(BJ)": 7.7, "rev-vdW-DF2": 7.19, "RPBE": 5.59, "ωB97M-V": 8.21}, {"member": "fluorinated monoclinic HfO₂(-111), with 18.3 F per nm²", "note": "[surface] + 2 HCOOH → [vacancy] + HfF₂(HCOO)₂ + 2 HF. It starts from a rebuilt surface, 1.19 eV below the prepared one in r²SCAN+rVV10, in which the Hf atom has already come out onto the surface, 6.3 Å from its site, and has 6 F as neighbours. An O and an F have also traded sites 8 Å from that atom, which gives 0.2 eV of that gain. The whole face can rebuild to a lower form. Its own record lists a doubt.", "r²SCAN+rVV10": 3.07, "HSE06-D3(BJ)": 2.93, "rev-vdW-DF2": 2.64, "RPBE": 1.81, "ωB97M-V": 3.08}, {"member": "fluorinated monoclinic ZrO₂(-111), with 18.0 F per nm²", "note": "[surface] + 2 HCOOH → [vacancy] + ZrF₂(HCOO)₂ + 2 HF. It starts from a rebuilt surface, 0.85 eV below the prepared one in r²SCAN+rVV10, in which the Zr atom has already come out onto the surface, 6.4 Å from its site, and has 6 F as neighbours. An O and an F have also traded sites 8 Å from that atom, which gives 0.2 eV of that gain. The whole face can rebuild to a lower form. Its own record lists a doubt.", "r²SCAN+rVV10": 3.04, "HSE06-D3(BJ)": 2.9, "rev-vdW-DF2": 2.62, "RPBE": 1.77, "ωB97M-V": 3.04}, {"member": "fluorinated rutile SnO₂(110), with 9.3 F per nm²", "note": "[surface] + 2 HCOOH → [vacancy] + SnF₂(HCOO)₂ + 2 HF. Its own record lists a doubt.", "r²SCAN+rVV10": 5.38, "HSE06-D3(BJ)": 5.29, "rev-vdW-DF2": 4.24, "RPBE": 2.56, "ωB97M-V": 5.5}, {"member": "fluorinated wurtzite ZnO(10-10), with 11.9 F per nm²", "note": "[surface] + 2 HCOOH → [vacancy] + Zn(HCOO)₂ + 2 HF. Around the vacancy, 1 of the surface's own O has changed site. That state's energy includes this, on which the methods can differ much. The whole face can rebuild to a lower form.", "r²SCAN+rVV10": 2.24, "HSE06-D3(BJ)": 2.08, "rev-vdW-DF2": 1.87, "RPBE": 1.24, "ωB97M-V": 2.17}, {"member": "fluorinated α-Al₂O₃(0001), with 10.2 F per nm²", "note": "[surface] + 2 HCOOH → [vacancy] + AlF(HCOO)₂ + 2 HF. It starts from a rebuilt surface, 0.97 eV below the prepared one in r²SCAN+rVV10, in which the Al atom has moved 5.5 Å and has 3 F and 3 O as neighbours. Its own record lists a doubt.", "r²SCAN+rVV10": 4.22, "HSE06-D3(BJ)": 4.07, "rev-vdW-DF2": 3.81, "RPBE": 2.97, "ωB97M-V": 4.08}, {"member": "fluorinated α-Al₂O₃(0001), with 15.3 F per nm²", "note": "[surface] + 2 HCOOH → [vacancy] + AlF(HCOO)₂ + 2 HF. Its own record lists a doubt.", "r²SCAN+rVV10": 4.62, "HSE06-D3(BJ)": 4.39, "rev-vdW-DF2": 3.93, "RPBE": 2.56, "ωB97M-V": 4.45}, {"member": "fluorinated β-Ga₂O₃(010), with 11.6 F per nm²", "note": "[surface] + 2 HCOOH → [vacancy] + GaF(HCOO)₂ + 2 HF. In r²SCAN+rVV10 the vacancy can heal by 1.2 eV. The whole face can rebuild to a lower form.", "r²SCAN+rVV10": 4.36, "HSE06-D3(BJ)": 3.82, "rev-vdW-DF2": 3.51, "RPBE": 1.99, "ωB97M-V": 4.34}, {"member": "α-AlF₃(01-12) at its fivefold site", "note": "[surface] + 2 HCOOH → [vacancy] + AlF(HCOO)₂ + 2 HF. In r²SCAN+rVV10 the vacancy can heal by 0.7 eV.", "r²SCAN+rVV10": 5.46, "HSE06-D3(BJ)": 5.01, "rev-vdW-DF2": 4.68, "RPBE": 3.35, "ωB97M-V": 5.25}, {"member": "α-AlF₃(01-12) at its sixfold site", "note": "[surface] + 2 HCOOH → [vacancy] + AlF(HCOO)₂ + 2 HF. In r²SCAN+rVV10 the vacancy can heal by 0.8 eV.", "r²SCAN+rVV10": 5.52, "HSE06-D3(BJ)": 5.08, "rev-vdW-DF2": 4.73, "RPBE": 3.43, "ωB97M-V": 5.31}, {"member": "α-AlF₃(01-12) with one added AlF₃ unit", "note": "[surface] + 2 HCOOH → [vacancy] + AlF(HCOO)₂ + 2 HF.", "r²SCAN+rVV10": 3.28, "HSE06-D3(BJ)": 2.97, "rev-vdW-DF2": 2.77, "RPBE": 1.92, "ωB97M-V": 3.1}, {"member": "α-AlF₃(11-20)", "note": "[surface] + 2 HCOOH → [vacancy] + AlF(HCOO)₂ + 2 HF. In r²SCAN+rVV10 the vacancy can heal by 0.9 eV.", "r²SCAN+rVV10": 4.04, "HSE06-D3(BJ)": 3.69, "rev-vdW-DF2": 3.44, "RPBE": 2.34, "ωB97M-V": 3.84}, {"member": "β-PbF₂(111)", "note": "[surface] + 2 HCOOH → [vacancy] + Pb(HCOO)₂ + 2 HF. With a first anionic ligand this site rebuilds locally, which in three cases gained only 0.1 to 0.2 eV in r²SCAN+rVV10. The other methods probably differ mostly over that, and not over the exchange. The vacancy rebuilds likewise. The whole face can rebuild to a lower form. Its own record lists a doubt.", "r²SCAN+rVV10": 2.37, "HSE06-D3(BJ)": 2.78, "rev-vdW-DF2": 2.94, "RPBE": 2.82, "ωB97M-V": 2.49}, {"member": "β-ZrF₄(-111)", "note": "[surface] + 2 HCOOH → [vacancy] + ZrF₂(HCOO)₂ + 2 HF.", "r²SCAN+rVV10": 3.13, "HSE06-D3(BJ)": 2.85, "rev-vdW-DF2": 2.55, "RPBE": 1.4, "ωB97M-V": 3.08}, {"member": "β-ZrF₄(100)", "note": "[surface] + 2 HCOOH → [vacancy] + ZrF₂(HCOO)₂ + 2 HF.", "r²SCAN+rVV10": 3.83, "HSE06-D3(BJ)": 3.53, "rev-vdW-DF2": 3.09, "RPBE": 1.53, "ωB97M-V": 3.83}, {"member": "β-ZrF₄(100) with one added ZrF₄ unit", "note": "[surface] + 2 HCOOH → [vacancy] + ZrF₂(HCOO)₂ + 2 HF. It starts from a rebuilt surface, 0.06 eV below the prepared one in r²SCAN+rVV10, in which the Zr atom has 6 F as neighbours. HSE06-D3(BJ), rev-vdW-DF2 and above all RPBE put the prepared surface below the rebuilt one, which shifts their values wherever only one side is rebuilt.", "r²SCAN+rVV10": 2.48, "HSE06-D3(BJ)": 1.97, "rev-vdW-DF2": 1.74, "RPBE": 0.01, "ωB97M-V": 2.46}], "agreement": {"margin": 0.03, "all methods but RPBE": {"on_each_member's_sign": {"agree": 44, "disagree": 0}, "on_each_pair's_order": {"agree": 843, "disagree": 73, "too_close_to_tell": 30}}, "all methods": {"on_each_member's_sign": {"agree": 42, "disagree": 0, "too_close_to_tell": 2}, "on_each_pair's_order": {"agree": 755, "disagree": 162, "too_close_to_tell": 29}}, "HSE06-D3(BJ) against r²SCAN+rVV10": {"on_each_member's_sign": {"agree": 44, "disagree": 0}, "on_each_pair's_order": {"agree": 879, "disagree": 34, "too_close_to_tell": 33}, "mean_difference": -0.268, "mean_absolute_difference_as_percent_of_the_mean_size": 8.1, "mean_absolute_difference_in_changes_between_members_as_percent_of_their_mean_size": 18.0}, "rev-vdW-DF2 against r²SCAN+rVV10": {"on_each_member's_sign": {"agree": 44, "disagree": 0}, "on_each_pair's_order": {"agree": 867, "disagree": 52, "too_close_to_tell": 27}, "mean_difference": -0.645, "mean_absolute_difference_as_percent_of_the_mean_size": 16.1, "mean_absolute_difference_in_changes_between_members_as_percent_of_their_mean_size": 21.8}, "ωB97M-V against r²SCAN+rVV10": {"on_each_member's_sign": {"agree": 44, "disagree": 0}, "on_each_pair's_order": {"agree": 906, "disagree": 15, "too_close_to_tell": 25}, "mean_difference": -0.0484, "mean_absolute_difference_as_percent_of_the_mean_size": 2.4, "mean_absolute_difference_in_changes_between_members_as_percent_of_their_mean_size": 9.0}, "RPBE against r²SCAN+rVV10": {"on_each_member's_sign": {"agree": 42, "disagree": 0, "too_close_to_tell": 2}, "on_each_pair's_order": {"agree": 776, "disagree": 143, "too_close_to_tell": 27}, "mean_difference": -1.8, "mean_absolute_difference_as_percent_of_the_mean_size": 43.7, "mean_absolute_difference_in_changes_between_members_as_percent_of_their_mean_size": 54.3}}}, {"quantity": "the energy of the whole removal from the bulk crystal, in eV", "methods_and_checks": ["A model of a step in thermal atomic layer etching. Materials and reagents are varied systematically, so this pair needn't be a known or workable etch. Each value is the energy of its equation's right side less the left, so a large positive one is a very unfavourable step. What isn't in square brackets is a gas. Each gas is the one written molecule, though some would condense or form dimers, as those of Al and Ga do strongly. Plane-wave PAW DFT, with no zero-point terms. Learned potentials proposed the structures, r²SCAN+rVV10 converged them, and any other method is a single point on those. RPBE has no dispersion term, so can put a state that dispersion binds, as it does a large adsorbed molecule, far too high. This sort missed our check against the temperatures at which chlorosilanes and TiCl₄ begin to etch fluoride powders, which tests only an order. Over 17 cases, the energy of an atom's whole removal from one flat face in r²SCAN+rVV10 put 28 of 38 like pairs (74%) in the measured order, where the mark was 75% and chance gives 50%. Those cases rest on seven slabs, and no other ligand or sort of surface was tested. With two or more ligands on the atom, one search alone can miss a far lower form. "], "members": [{"member": "BaF₂(111)", "note": "[Ba's share of the crystal] + 2 HCOOH → Ba(HCOO)₂ + 2 HF. It doesn't depend on the face.", "r²SCAN+rVV10": 3.64, "HSE06-D3(BJ)": 3.58, "rev-vdW-DF2": 3.42, "RPBE": 2.66, "ωB97M-V": 3.63}, {"member": "CaF₂(111)", "note": "[Ca's share of the crystal] + 2 HCOOH → Ca(HCOO)₂ + 2 HF. It doesn't depend on the face.", "r²SCAN+rVV10": 3.77, "HSE06-D3(BJ)": 3.68, "rev-vdW-DF2": 3.43, "RPBE": 2.63, "ωB97M-V": 3.7}, {"member": "CdF₂(111)", "note": "[Cd's share of the crystal] + 2 HCOOH → Cd(HCOO)₂ + 2 HF. It doesn't depend on the face.", "r²SCAN+rVV10": 2.45, "HSE06-D3(BJ)": 2.14, "rev-vdW-DF2": 1.84, "RPBE": 1.01, "ωB97M-V": 2.37}, {"member": "GaF₃(01-12) at its fivefold site", "note": "[Ga's share of the crystal] + 2 HCOOH → GaF(HCOO)₂ + 2 HF. It doesn't depend on the face.", "r²SCAN+rVV10": 2.31, "HSE06-D3(BJ)": 2.0, "rev-vdW-DF2": 1.75, "RPBE": 0.92, "ωB97M-V": 2.19}, {"member": "GaF₃(01-12) at its sixfold site", "note": "[Ga's share of the crystal] + 2 HCOOH → GaF(HCOO)₂ + 2 HF. It doesn't depend on the face.", "r²SCAN+rVV10": 2.31, "HSE06-D3(BJ)": 2.0, "rev-vdW-DF2": 1.75, "RPBE": 0.92, "ωB97M-V": 2.19}, {"member": "GaF₃(01-12) with one added GaF₃ unit", "note": "[Ga's share of the crystal] + 2 HCOOH → GaF(HCOO)₂ + 2 HF. It doesn't depend on the face.", "r²SCAN+rVV10": 2.31, "HSE06-D3(BJ)": 2.0, "rev-vdW-DF2": 1.75, "RPBE": 0.92, "ωB97M-V": 2.19}, {"member": "HfF₄(100)", "note": "[Hf's share of the crystal] + 2 HCOOH → HfF₂(HCOO)₂ + 2 HF. It doesn't depend on the face.", "r²SCAN+rVV10": 3.01, "HSE06-D3(BJ)": 2.72, "rev-vdW-DF2": 2.42, "RPBE": 1.27, "ωB97M-V": 2.99}, {"member": "HfF₄(100) with one added HfF₄ unit", "note": "[Hf's share of the crystal] + 2 HCOOH → HfF₂(HCOO)₂ + 2 HF. It doesn't depend on the face.", "r²SCAN+rVV10": 3.01, "HSE06-D3(BJ)": 2.72, "rev-vdW-DF2": 2.42, "RPBE": 1.27, "ωB97M-V": 2.99}, {"member": "InF₃(01-12)", "note": "[In's share of the crystal] + 2 HCOOH → InF(HCOO)₂ + 2 HF. It doesn't depend on the face.", "r²SCAN+rVV10": 2.54, "HSE06-D3(BJ)": 2.29, "rev-vdW-DF2": 1.97, "RPBE": 1.25, "ωB97M-V": 2.44}, {"member": "LaF₃(0001)", "note": "[La's share of the crystal] + 2 HCOOH → LaF(HCOO)₂ + 2 HF. It doesn't depend on the face.", "r²SCAN+rVV10": 4.31, "HSE06-D3(BJ)": 4.1, "rev-vdW-DF2": 3.78, "RPBE": 2.45, "ωB97M-V": 4.39}, {"member": "MgF₂(110)", "note": "[Mg's share of the crystal] + 2 HCOOH → Mg(HCOO)₂ + 2 HF. It doesn't depend on the face.", "r²SCAN+rVV10": 3.48, "HSE06-D3(BJ)": 3.34, "rev-vdW-DF2": 3.1, "RPBE": 2.42, "ωB97M-V": 3.33}, {"member": "NiF₂(110)", "note": "[Ni's share of the crystal] + 2 HCOOH → Ni(HCOO)₂ + 2 HF. In r²SCAN+rVV10 another spin of Ni(HCOO)₂ lies within 0.3 eV, which the other methods didn't calculate and may prefer. It doesn't depend on the face.", "r²SCAN+rVV10": 2.73, "HSE06-D3(BJ)": 2.48, "rev-vdW-DF2": 2.0, "RPBE": 1.25, "ωB97M-V": 2.72}, {"member": "ScF₃(100) at its fivefold site", "note": "[Sc's share of the crystal] + 2 HCOOH → ScF(HCOO)₂ + 2 HF. It doesn't depend on the face. Its own record lists a doubt.", "r²SCAN+rVV10": 3.29, "HSE06-D3(BJ)": 3.23, "rev-vdW-DF2": 2.94, "RPBE": 2.39, "ωB97M-V": 3.31}, {"member": "ScF₃(100) at its sixfold site", "note": "[Sc's share of the crystal] + 2 HCOOH → ScF(HCOO)₂ + 2 HF. It doesn't depend on the face. Its own record lists a doubt.", "r²SCAN+rVV10": 3.29, "HSE06-D3(BJ)": 3.23, "rev-vdW-DF2": 2.94, "RPBE": 2.39, "ωB97M-V": 3.31}, {"member": "SnF₄(001)", "note": "[Sn's share of the crystal] + 2 HCOOH → SnF₂(HCOO)₂ + 2 HF. It doesn't depend on the face.", "r²SCAN+rVV10": 1.55, "HSE06-D3(BJ)": 1.3, "rev-vdW-DF2": 1.01, "RPBE": 0.19, "ωB97M-V": 1.47}, {"member": "SrF₂(111)", "note": "[Sr's share of the crystal] + 2 HCOOH → Sr(HCOO)₂ + 2 HF. It doesn't depend on the face.", "r²SCAN+rVV10": 3.83, "HSE06-D3(BJ)": 3.74, "rev-vdW-DF2": 3.54, "RPBE": 2.77, "ωB97M-V": 3.76}, {"member": "YF₃(010)", "note": "[Y's share of the crystal] + 2 HCOOH → YF(HCOO)₂ + 2 HF. It doesn't depend on the face.", "r²SCAN+rVV10": 4.21, "HSE06-D3(BJ)": 3.89, "rev-vdW-DF2": 3.64, "RPBE": 2.37, "ωB97M-V": 4.19}, {"member": "ZnF₂(110)", "note": "[Zn's share of the crystal] + 2 HCOOH → Zn(HCOO)₂ + 2 HF. It doesn't depend on the face.", "r²SCAN+rVV10": 2.33, "HSE06-D3(BJ)": 2.07, "rev-vdW-DF2": 1.83, "RPBE": 1.1, "ωB97M-V": 2.21}, {"member": "ZnF₂(110) with one added ZnF₂ unit", "note": "[Zn's share of the crystal] + 2 HCOOH → Zn(HCOO)₂ + 2 HF. It doesn't depend on the face.", "r²SCAN+rVV10": 2.33, "HSE06-D3(BJ)": 2.07, "rev-vdW-DF2": 1.83, "RPBE": 1.1, "ωB97M-V": 2.21}, {"member": "α-AlF₃(01-12) at its fivefold site", "note": "[Al's share of the crystal] + 2 HCOOH → AlF(HCOO)₂ + 2 HF. It doesn't depend on the face.", "r²SCAN+rVV10": 3.2, "HSE06-D3(BJ)": 2.92, "rev-vdW-DF2": 2.75, "RPBE": 1.92, "ωB97M-V": 3.04}, {"member": "α-AlF₃(01-12) at its sixfold site", "note": "[Al's share of the crystal] + 2 HCOOH → AlF(HCOO)₂ + 2 HF. It doesn't depend on the face.", "r²SCAN+rVV10": 3.2, "HSE06-D3(BJ)": 2.92, "rev-vdW-DF2": 2.75, "RPBE": 1.92, "ωB97M-V": 3.04}, {"member": "α-AlF₃(01-12) with one added AlF₃ unit", "note": "[Al's share of the crystal] + 2 HCOOH → AlF(HCOO)₂ + 2 HF. It doesn't depend on the face.", "r²SCAN+rVV10": 3.2, "HSE06-D3(BJ)": 2.92, "rev-vdW-DF2": 2.75, "RPBE": 1.92, "ωB97M-V": 3.04}, {"member": "α-AlF₃(11-20)", "note": "[Al's share of the crystal] + 2 HCOOH → AlF(HCOO)₂ + 2 HF. It doesn't depend on the face.", "r²SCAN+rVV10": 3.2, "HSE06-D3(BJ)": 2.92, "rev-vdW-DF2": 2.75, "RPBE": 1.92, "ωB97M-V": 3.04}, {"member": "β-PbF₂(111)", "note": "[Pb's share of the crystal] + 2 HCOOH → Pb(HCOO)₂ + 2 HF. It doesn't depend on the face. Its own record lists a doubt.", "r²SCAN+rVV10": 2.1, "HSE06-D3(BJ)": 2.04, "rev-vdW-DF2": 1.92, "RPBE": 1.28, "ωB97M-V": 2.11}, {"member": "β-ZrF₄(-111)", "note": "[Zr's share of the crystal] + 2 HCOOH → ZrF₂(HCOO)₂ + 2 HF. It doesn't depend on the face.", "r²SCAN+rVV10": 2.97, "HSE06-D3(BJ)": 2.72, "rev-vdW-DF2": 2.42, "RPBE": 1.25, "ωB97M-V": 2.96}, {"member": "β-ZrF₄(100)", "note": "[Zr's share of the crystal] + 2 HCOOH → ZrF₂(HCOO)₂ + 2 HF. It doesn't depend on the face.", "r²SCAN+rVV10": 2.97, "HSE06-D3(BJ)": 2.72, "rev-vdW-DF2": 2.42, "RPBE": 1.25, "ωB97M-V": 2.96}, {"member": "β-ZrF₄(100) with one added ZrF₄ unit", "note": "[Zr's share of the crystal] + 2 HCOOH → ZrF₂(HCOO)₂ + 2 HF. It doesn't depend on the face.", "r²SCAN+rVV10": 2.97, "HSE06-D3(BJ)": 2.72, "rev-vdW-DF2": 2.42, "RPBE": 1.25, "ωB97M-V": 2.96}], "agreement": {"margin": 0.03, "all methods but RPBE": {"on_each_member's_sign": {"agree": 27, "disagree": 0}, "on_each_pair's_order": {"agree": 312, "disagree": 6, "too_close_to_tell": 33}}, "all methods": {"on_each_member's_sign": {"agree": 27, "disagree": 0}, "on_each_pair's_order": {"agree": 285, "disagree": 15, "too_close_to_tell": 51}}, "HSE06-D3(BJ) against r²SCAN+rVV10": {"on_each_member's_sign": {"agree": 27, "disagree": 0}, "on_each_pair's_order": {"agree": 319, "disagree": 3, "too_close_to_tell": 29}, "mean_difference": -0.224, "mean_absolute_difference_as_percent_of_the_mean_size": 7.5, "mean_absolute_difference_in_changes_between_members_as_percent_of_their_mean_size": 12.9}, "rev-vdW-DF2 against r²SCAN+rVV10": {"on_each_member's_sign": {"agree": 27, "disagree": 0}, "on_each_pair's_order": {"agree": 314, "disagree": 6, "too_close_to_tell": 31}, "mean_difference": -0.48, "mean_absolute_difference_as_percent_of_the_mean_size": 16.1, "mean_absolute_difference_in_changes_between_members_as_percent_of_their_mean_size": 18.7}, "ωB97M-V against r²SCAN+rVV10": {"on_each_member's_sign": {"agree": 27, "disagree": 0}, "on_each_pair's_order": {"agree": 322, "disagree": 0, "too_close_to_tell": 29}, "mean_difference": -0.0656, "mean_absolute_difference_as_percent_of_the_mean_size": 2.5, "mean_absolute_difference_in_changes_between_members_as_percent_of_their_mean_size": 10.5}, "RPBE against r²SCAN+rVV10": {"on_each_member's_sign": {"agree": 27, "disagree": 0}, "on_each_pair's_order": {"agree": 285, "disagree": 15, "too_close_to_tell": 51}, "mean_difference": -1.35, "mean_absolute_difference_as_percent_of_the_mean_size": 45.4, "mean_absolute_difference_in_changes_between_members_as_percent_of_their_mean_size": 45.9}}}]}